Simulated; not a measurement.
{"formula": "RbHgIrF6", "space_group": "P312", "property": "orbital make-up of the electronic states", "method": {"name": "r²SCAN, with Löwdin's projections of the states", "program": "our DFT code", "known_error": "In our tests on 61 crystals, our DFT code and VASP agreed within 0.05 eV on a centre and 1 point on a share nine times in ten, but another choice of orbitals often changes a share by 10 to 60% of itself, and typically moves a centre by 0.1 eV, or by 0.3 for an early metal's d and 0.7 for a metal's p."}, "notes": ["Our DFT code projects the states on free atoms' orbitals, made orthogonal by Löwdin's method, and our own script averages over energy, so counts and shares are approximate.", "A shell's centre is the mean energy of the middle 80% of its filled states, over all its element's atoms, and its marks are the means around their 10% and 90% points. Its count includes its share of the bonds, so a formally empty shell has one too.", "What a shell has below the lowest energy that is counted, as in the 2s bands of N, O and F, is left out, so its count can be short.", "Energies are from the valence-band top, and states are counted down to −12 eV, or −17 for Rb 4p and Hg 5d. A shell may have gaps between its marks, so its centre is a mean and needn't be a level. Weight in a distant band can pull a mark far out, and the centre too.", "The shares of the highest filled and the lowest empty state are means over any states that are degenerate with them. Those within 0.3 eV can differ, since a flatter band nearby can outweigh that state.", "These states are calculated without spin–orbit coupling, which would split Hg 5d, Ir 5d and Rb 4p.", "The remaining notes are on the crystal's structure and ground state.", "In our tests on compounds of Rh, Ir, Pd, Pt or Au with oxygen or a halogen, the gap in r²SCAN was typically 30 to 50% narrower than HSE06's, which may itself be too wide.", "With spin–orbit coupling a gap in r²SCAN is usually too narrow, so it needn't be nearer the real one than the gap without."], "caution": "Some of these results are doubtful; see the notes after them.", "structure": {"cell": {"a": 5.971, "c": 5.59}, "sites": [["Rb", "1a", 0, 0, 0], ["Hg", "1d", "1/3", "2/3", 0.5], ["Ir", "1f", "2/3", "1/3", 0.5], ["F", "6l", 0.386, 0.0447, 0.6865]], "relaxed_in": "r²SCAN", "starting_structure": "a calculated one from the Alexandria database"}, "values": {"filled_shells": {"Rb 4p": {"electrons_per_atom": 6.0, "centre_eV": -9.73, "lower_mark_eV": -9.8, "upper_mark_eV": -9.3}, "Hg 5d": {"electrons_per_atom": 9.9, "centre_eV": -5.97, "lower_mark_eV": -7.2, "upper_mark_eV": -3.5}, "Ir 5d": {"electrons_per_atom": 6.8, "centre_eV": -1.92, "lower_mark_eV": -6.9, "upper_mark_eV": 0.0}, "F 2p": {"electrons_per_atom": 5.6, "centre_eV": -5.02, "lower_mark_eV": -7.0, "upper_mark_eV": -3.2}}, "shares_within_0.3_eV_of_the_valence_band_top_percent": {"Ir 5d": 76, "F 2p": 23, "the rest": 1}, "shares_within_0.3_eV_of_the_conduction_band_bottom_percent": {"F 2p": 22, "Ir 5d": 11, "the rest": 67}, "shares_of_the_highest_filled_state_percent": {"Ir 5d": 76, "F 2p": 22, "the rest": 1}, "shares_of_the_lowest_empty_state_percent": {"F 2p": 20, "Ir 5d": 13, "the rest": 67}}, "ground_state": {"method": "r²SCAN", "program": "our DFT code", "energy_above_hull_meV_per_atom": 52, "magnetic_order": "none"}, "notes_on_the_results": {"notes": ["The highest energy at which Rb 4p holds most of the states is −9.67 eV, and the next band begins 2.30 eV above that.", "The rest of the states lies in shells that aren't named, such as most elements' outer s, or in no orbital, as between the atoms. At the conduction-band bottom it is so large that the named shells are a poor description. Most metals' empty p shells aren't projected on, so their neighbours' counts and shares take in part of that weight."]}, "run_times": {"this_property": ["Our DFT code, r²SCAN single point with density of states (9 atoms, 5×5×5 k-mesh, 1,210-point k-mesh for the density of states): 20 s on 16 vCPUs (Intel Xeon)."]}}